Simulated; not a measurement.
{"formula": "Y3Si2", "space_group": "P4/mbm", "property": "relaxed structure and formation energy", "method": {"name": "r²SCAN", "program": "dft", "known_error": "On alloys and other crystals with few anions or none in our tests, it missed measured formation enthalpies by 0.05 eV per atom and volumes by 1.5% on average. Its competing phases and elements may have used one too. Put on one zero, their energies agreed within 0.13 meV per atom in nine of ten, but about one magnetic run in fifty ended in another state."}, "notes": ["A learned potential took the relaxation's first steps, and DFT finished it. No distortion of lower symmetry was looked for, except any that an order of spins or orbitals brings, so the crystal may be unstable against one.", "The hull is built from a list of measured and predicted phases of these elements, in the same method. Most of those were relaxed by a learned potential and then loosely by DFT, which in a few left the potential's cell as it was.", "In our tests the cohesive energies of 22 transition metals missed by 0.4 eV per atom on average, and a compound carries its elements' errors in proportion.", "The states at the Fermi level are averaged over about 0.1 eV.", "A label such as Y1 counts that element's sites, in the structure's order.", "The formation energy is relative to hcp Y (ferromagnetic in r²SCAN, unlike the real metal; the moments lower it by about 40 meV per atom) and diamond Si.", "Our list of phases has no other structure of this formula, so none was compared."], "caution": "Some of these results are doubtful; see the notes after them.", "values": {"formation_energy_eV_per_atom": -0.778, "energy_above_hull_meV_per_atom": 29, "cohesive_energy_eV_per_atom": 5.12, "band_gap_eV": 0.0, "states_at_fermi_level_per_eV_per_atom": 0.5, "unenhanced_sommerfeld_coefficient_mJ_per_K2_per_mol_of_atoms": 1.17, "density_g_per_cm3": 4.49, "volume_Å3_per_atom": 23.86, "magnetic_order": "ferromagnetic", "kind_of_order_is_decided_in_this_method": true, "net_moment_μB_per_formula_unit": 0.69, "dimensions_of_bonding": 3, "is_polar": false, "nearest_neighbours_Å": {"Si–Si": 2.47, "Y–Si": 3.01}, "neighbours": {"Y1": "4 Si at 3.01 Å and 8 Y at 3.49 Å", "Y2": "6 Si (2 at 3.06 and 4 at 3.08 Å) and 4 Y at 3.49 Å", "Si": "1 Si at 2.47 Å and 8 Y (2 at 3.01, 2 at 3.06 and 4 at 3.08 Å)"}, "lowest_mixture_of_other_formulas": [{"formula": "Y5Si3", "space_group": "P6_3/mcm", "share_of_atoms": 0.8, "formation_energy_eV_per_atom": -0.784, "structure_is_from": "the Materials Project"}, {"formula": "YSi", "space_group": "Cmcm", "share_of_atoms": 0.2, "formation_energy_eV_per_atom": -0.9, "structure_is_from": "the Materials Project"}], "energy_above_that_mixture_meV_per_atom": 29}, "structure": {"cell": {"a": 7.503, "c": 4.238}, "sites": [["Y", "2a", 0, 0, 0], ["Y", "4h", 0.1752, 0.6752, 0.5], ["Si", "4g", 0.3836, 0.8836, 0]], "relaxed_in": "r²SCAN", "before_relaxation": {"source": "a calculated one from the Alexandria database", "space_group": "P4/mbm", "cell": {"a": 7.497, "c": 4.23}, "sites": [["Y", "2a", 0, 0, 0], ["Y", "4h", 0.1754, 0.6754, 0.5], ["Si", "4g", 0.3834, 0.8834, 0]]}}, "notes_on_the_results": {"notes": ["The relaxed crystal is itself among the listed phases, one built by analogy with a form of Ce₃Si₂.", "DFT often gives a metal weak moments that the real one lacks, so this one's may not be real."]}, "run_times": {"relaxation_and_ground_state": ["The learned potential PET-MAD, first guess at the structure, which DFT may not use (10 atoms): 11 s on 4 vCPUs (AMD EPYC).", "r²SCAN single point, 9 runs: from 6 s (10 atoms, 180 k-points, light settings) to 41 s (20 atoms, 96 k-points, spin-polarised, light settings) on 4 vCPUs, summing to 2.7 min.", "r²SCAN single point, 3 runs (10 atoms, spin-polarised): from 12 s (384 k-points) to 26 s (180 k-points, light settings) on 16 vCPUs, summing to 52 s.", "r²SCAN relaxation, 2 runs (10 atoms): 12 s (384 k-points, 3 steps) and 21 s (160 k-points, spin-polarised, 4 steps) on 4 vCPUs (AMD EPYC 9R45).", "r²SCAN single point with band energies (10 atoms, 384 k-points, bands at 118 k-points, spin-polarised): 51 s on 4 vCPUs (Intel Xeon 6975P-C).", "Together these used 31 vCPU-minutes."]}}